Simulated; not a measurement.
{"formula": "Cs2TlMoF6", "space_group": "Fm-3m", "property": "a calculation that gave no result", "of": {"calculation": "magnetocrystalline anisotropy", "settings": {"functional": "r2SCAN", "self-consistent": false}}, "method": {"name": "magnetocrystalline anisotropy, for the crystal as relaxed in r²SCAN+U (U = 2.7 eV on Mo)", "program": "dft"}, "notes": ["The remaining notes are on the crystal's structure and ground state.", "The gap in r²SCAN+U may be too narrow, but a U on Mo or W can also open a gap in a crystal that is really a metal.", "r²SCAN+U can choose the wrong magnetic order, or give one to a crystal that really has none."], "caution": "The crystal's structure or ground state is in some doubt; see the notes after the results.", "structure": {"cell": {"a": 9.421}, "sites": [["Cs", "8c", 0.25, 0.25, 0.25], ["Tl", "4a", 0, 0, 0], ["Mo", "4b", 0.5, 0.5, 0.5], ["F", "24e", 0.2808, 0, 0]], "relaxed_in": "r²SCAN+U (U = 2.7 eV on Mo)", "starting_structure": "a measured one from the Crystallography Open Database"}, "ground_state": {"method": "r²SCAN+U", "program": "dft", "energy_above_hull_meV_per_atom": 0, "magnetic_order": "ferromagnetic", "kind_of_order_is_decided_in_this_method": false}, "notes_on_the_results": {"notes": ["It gave no orbital moments. In r²SCAN the spin moments within atomic spheres are Mo 1.72, F 0.04 μB. This calculation leaves out the U, so its moments and gap differ from the ground state's. The net spin moment gives μ₀M = 0.17 T. Without spin–orbit coupling, and on a rough k-mesh, the gap is about 2.7 eV. The crystal and its order are cubic, so to second order in the coupling no direction is favoured. The fourth-order constant that is left isn't calculated. No orbital moments are given, since they come from second variation, which fails for this crystal. The finest k-mesh has 64 points, with a smearing of 0.05 eV.", "The remaining notes are on the crystal's structure and ground state.", "The magnetic order is undecided, since the lowest states are too close to rank with confidence.", "The gap depends on the order: in r²SCAN+U and on the same k-points, another state, with opposed spins and no net moment, has a gap that is 0.11 eV wider."]}, "run_times": {"this_calculation": ["r²SCAN single point with force-theorem magnetic anisotropy, stopped by an error (10 atoms, 4×4×4 k-mesh, spin-polarised): 20 s on 16 vCPUs (AMD EPYC).", "r²SCAN single point (10 atoms, 4×4×4 k-mesh, spin-polarised): 12 s on 4 vCPUs (AMD EPYC).", "Together these used 6.1 vCPU-minutes."]}}